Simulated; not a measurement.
{"formula": "SrLaN2", "space_group": "C2/m", "property": "orbital make-up of the electronic states", "method": {"name": "r²SCAN, with Löwdin's projections of the states", "program": "our DFT code", "known_error": "In our tests on 61 crystals, our DFT code and VASP agreed within 0.05 eV on a centre and 1 point on a share nine times in ten, but another choice of orbitals often changes a share by 10 to 60% of itself, and typically moves a centre by 0.1 eV, or by 0.3 for an early metal's d and 0.7 for a metal's p."}, "notes": ["Our DFT code projects the states on free atoms' orbitals, made orthogonal by Löwdin's method, and our own script averages over energy, so counts and shares are approximate.", "A shell's centre is the mean energy of the middle 80% of its filled states, over all its element's atoms, and its marks are the means around their 10% and 90% points. Its count includes its share of the bonds, so a formally empty shell has one too.", "What a shell has below the lowest energy that is counted, as in the 2s bands of N, O and F, is left out, so its count can be short.", "Energies are from the Fermi level, and states are counted down to −12 eV. A shell may have gaps between its marks, so its centre is a mean and needn't be a level. Weight in a distant band can pull a mark far out, and the centre too.", "Densities of states are of both spins, and are converged to about 5%, except beside narrow peaks and in dips. Those at the Fermi level are averaged over about 0.1 eV, so beside a steep edge they take in its tail.", "The rest of the states lies in shells that aren't named, such as most elements' outer s, or in no orbital, as between the atoms. Most metals' empty p shells aren't projected on, so their neighbours' counts and shares take in part of that weight.", "The empty d shell of Sr is projected on for the shares, and not for the counts.", "The d shells of Sr and La are wide enough to take in part of the neighbours' states, so their weight in the filled states and at the Fermi level can be too high.", "The f shell of La is empty in the free atom, so its count is mixed in from other states, and its weight in the filled states and at the Fermi level depends much on the projection."], "caution": "The crystal's structure or ground state is in some doubt; see the notes after the results.", "values": {"filled_shells": {"La 5d": {"electrons_per_atom": 1.8, "centre_eV": -2.4, "lower_mark_eV": -4.9, "upper_mark_eV": -0.8}, "La 4f": {"electrons_per_atom": 0.2, "centre_eV": -2.07, "lower_mark_eV": -4.3, "upper_mark_eV": -0.7}, "N 2p": {"electrons_per_atom": 4.0, "centre_eV": -3.26, "lower_mark_eV": -5.8, "upper_mark_eV": -1.1}}, "states_at_the_fermi_level_per_eV_per_atom": 0.2, "mean_states_per_eV_per_atom_in_ranges_from_the_fermi_level": {"−1.5 to 0 eV": 0.33, "−0.3 to 0 eV": 0.13, "0 to 0.3 eV": 0.32, "0 to 1.5 eV": 0.29}, "shares_at_the_fermi_level_percent": {"La 5d": 30, "N 2p": 29, "Sr 4d": 16, "La 4f": 5, "the rest": 20}, "states_at_the_fermi_level_per_eV_per_atom_of_its_element": {"Sr 4d": 0.13, "La 5d": 0.24, "La 4f": 0.041, "N 2p": 0.11}}, "structure": {"cell": {"a": 12.875, "b": 3.727, "c": 6.627, "beta": 92.62}, "sites": [["Sr", "4i", 0.1293, 0, 0.4124], ["La", "4i", 0.3595, 0, 0.1129], ["N", "4i", 0.24, 0, 0.7769], ["N", "4i", 0.4759, 0, 0.4081]], "relaxed_in": "r²SCAN", "starting_structure": "a calculated one, made by putting other elements into a structure from the Materials Project or the Crystallography Open Database and relaxing it with the learned potential PET-OMat"}, "ground_state": {"method": "r²SCAN", "program": "our DFT code", "energy_above_hull_meV_per_atom": 43, "magnetic_order": "ferrimagnetic"}, "notes_on_the_results": {"notes": ["Within 1.5 eV of the Fermi level the density of states, per eV and atom and averaged over about 0.1 eV, is highest (0.88) at −0.85 eV. It stays above half of that from −1.13 to −0.73 eV. Unaveraged, it is under 0.002, as in a gap or a very light band, from about −1.84 to −1.49 eV.", "The remaining notes are on the crystal's structure and ground state.", "DFT often gives a metal weak moments that the real one lacks, so this one's may not be real.", "The ground state's bands, in r²SCAN, touch or overlap only slightly, and that functional can close a real gap."]}, "run_times": {"this_property": ["Our DFT code, r²SCAN single point with density of states, 2 runs (8 atoms, 600 k-points, 3,240-point k-mesh for the density of states, spin-polarised): 94 to 99 s each on 16 vCPUs (AMD EPYC).", "Of these, the runs added for the analysis of the shells (methods run: r²SCAN) used 26 vCPU-minutes.", "Of these, the runs added for the analysis of the Fermi level (methods run: r²SCAN) used 25 vCPU-minutes.", "A calculation may also rest on runs that weren't added for it."]}}